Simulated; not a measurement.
{"formula": "Cs2TlSb", "space_group": "Imm2", "property": "refractive index and optical absorption", "method": {"name": "r²SCAN+rVV10 by independent particles, moved to HSE06's gap, without excitons, local fields, phonons or spin–orbit coupling", "program": "dft", "known_error": "In our tests on 54 crystals with direct gaps over 1.2 eV, it missed the refractive index measured below the gap by 3% on average, while Abbe numbers were about a quarter too high, and absorption near the edge was often only half the measured."}, "notes": ["Coordinates of k are in the reciprocal axes of the conventional cell.", "The remaining notes are on the crystal's structure and ground state.", "The ground state's two gaps alone don't show whether spin–orbit coupling has inverted the bands."], "caution": "Some of these results are doubtful; see the notes after them.", "structure": {"cell": {"a": 4.616, "b": 6.274, "c": 12.111}, "sites": [["Cs", "2a", 0, 0, 0], ["Cs", "2b", 0, 0.5, 0.1875], ["Tl", "2a", 0, 0, 0.4162], ["Sb", "2b", 0, 0.5, 0.7606]], "relaxed_in": "r²SCAN+rVV10", "starting_structure": "a guess, made by putting other elements into another crystal's structure, and relaxing or resizing it with learned potentials"}, "values": {"refractive_index_at_long_wavelengths": 3.22, "electronic_permittivity": 10.4, "refractive_index_at_589_nm": 2.58, "refractive_index_at_589_nm_by_polarisation": {"along a": 2.95, "along b": 2.05, "along c": 2.75}, "birefringence_at_long_wavelengths": 1.073, "birefringence_at_589_nm": 0.909, "abbe_number": null, "onset_of_direct_absorption_at_1_per_μm_eV": 0.89, "onset_above_band_gap_eV": 0.46, "onset_of_direct_absorption_at_10_per_μm_eV": 1.39, "direct_absorption_at_589_nm_per_μm": 25, "efficiency_of_an_ideal_solar_cell_0.5_μm_thick_by_direct_absorption_percent": 8.4}, "ground_state": {"method": "r²SCAN+rVV10", "program": "dft", "energy_above_hull_meV_per_atom": 0, "magnetic_order": "none"}, "notes_on_the_results": {"notes": ["Every transition is moved up by 0.21 eV, which makes the least direct gap 0.89 eV, as in HSE06. The band gap in HSE06 is 0.43 eV, and without phonons nothing is absorbed between the two.", "The transition across r²SCAN+rVV10's least direct gap, at a point near k = (0.03, 0.54, 0), is allowed: its Kane energy 2|p|²/m is 1.10 eV, as a mean over polarisations (0.05 along a, 0.10 along b and 3.2 along c).", "The polarisations' onsets lie close together: their spread, from where one reaches 1 per μm to where all do, is 0.06 eV.", "Up to 8 eV, the mean ε₂, smoothed by 0.1 eV, has peaks of 12 at 1.5 eV, 9.5 at 3.7 eV and 3.2 at 7.0 eV.", "Light of 589 nm lies above the direct gap, so the index there is the real part of a complex one, which we haven't tested and which can change fast with the wavelength. The mean index rises by 0.1134 from 656 to 486 nm, for an Abbe number of 13.9, which doesn't count, since the crystal absorbs at or near those wavelengths.", "Sunlight (AM1.5G) offers 66.8 mA/cm² above the band gap of 0.43 eV, of which a film 500 nm thick on a mirror, with no reflection at its front, absorbs 52.0 by direct transitions. With only the radiative loss of a perfect absorber with that gap, a film's efficiency would be 8.4%.", "Spin–orbit coupling, which is left out, narrows the least direct gap by 0.28 eV, and may move the onsets by as much. A solar cell's efficiency could be far from this one.", "The onsets share the error of HSE06's gap. In our tests on 27 semiconductors to which it gave under 1 eV, HSE06 missed the measured gap by 0.2 eV on average.", "The remaining notes are on the crystal's structure and ground state.", "Learned potentials relaxed some other structures of this formula and put them higher, and DFT didn't calculate them, so one may still be lower.", "In r²SCAN+rVV10, a gap as narrow as this crystal's is often half the real one, or less."]}, "run_times": {"this_property": ["HSE06 single point with band energies, 3 runs (4 atoms, 135 k-points): from 18 s (bands at 15 k-points) to 29 s (bands at 14 k-points) on 16 vCPUs, summing to 74 s.", "r²SCAN+rVV10 single point with independent-particle optics (4 atoms, 192 k-points, 96-point k-mesh for the optics, 53 bands, k·p interpolation between the k-points): 43 s on 4 vCPUs (Intel Xeon).", "r²SCAN+rVV10 single point with independent-particle optics (4 atoms, 192 k-points, 1 k-point for the optics, 9 empty bands): 56 s on 4 vCPUs (Intel Xeon).", "Together these used 26 vCPU-minutes."]}}